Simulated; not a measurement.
{"formula": "Ba2Mg2As2O", "space_group": "C2/m", "property": "elastic stiffness", "method": {"name": "r²SCAN, from the stresses under strains of about 1% with the atoms relaxed, at 0 K", "program": "dft", "known_error": "In our tests of r²SCAN on semiconductors and insulators without moments, the bulk modulus was typically 6% from the measured one (167 crystals), and the shear modulus 4%, mostly too high (57)."}, "notes": ["The constants are the independent ones, in Voigt's notation, with x along a and y in the plane of a and b.", "The first three moduli are a polycrystal's, as Hill's means of Reuss's and Voigt's bounds, and they give the sound speeds and the Debye temperature. The hydrostatic bulk modulus is a single crystal's, in the limit of zero pressure. The minimum conductivity is Cahill's estimate of what vibrations alone would carry in the same solid fully disordered, at high temperature, and isn't the crystal's.", "An elastically stable crystal can still have unstable vibrations.", "The remaining notes are on the crystal's structure and ground state.", "The gap in r²SCAN is typically 20 to 30% too narrow, by our tests."], "values": {"bulk_modulus_GPa": 51.7, "shear_modulus_GPa": 33.9, "young_modulus_GPa": 83.5, "poisson_ratio": 0.23, "elastically_stable": true, "elastic_constants_GPa": {"C11": 125, "C12": 19.8, "C13": 31.2, "C22": 106, "C23": 33.4, "C33": 72.7, "C44": 31.2, "C55": 37.9, "C66": 33.8, "C15": -0.5, "C25": 10.7, "C35": 0.4, "C46": 5.1}, "density_g_per_cm3": 4.79, "hydrostatic_bulk_modulus_GPa": 50.8, "bulk_modulus_bounds_GPa": [50.8, 52.5], "shear_modulus_bounds_GPa": [32.6, 35.2], "universal_anisotropy_index": 0.43, "bulk_over_shear_modulus": 1.52, "young_moduli_along_x_y_z_GPa": [111, 87.6, 56.9], "linear_compressibilities_along_x_y_z_per_TPa": [4.81, 5.86, 9.01], "longitudinal_sound_speed_km_per_s": 4.5, "transverse_sound_speed_km_per_s": 2.66, "mean_sound_speed_km_per_s": 2.95, "debye_temperature_K": 303, "minimum_lattice_thermal_conductivity_W_per_m_K": 0.65}, "structure": {"cell": {"a": 12.26, "b": 4.296, "c": 7.592, "beta": 122.08}, "sites": [["Ba", "4i", 0.4502, 0, 0.698], ["Mg", "4i", 0.181, 0, 0.0736], ["As", "4i", 0.189, 0, 0.723], ["O", "2a", 0, 0, 0]], "relaxed_in": "r²SCAN", "starting_structure": "a calculated one from the Open Quantum Materials Database"}, "ground_state": {"method": "r²SCAN", "program": "dft", "energy_above_hull_meV_per_atom": 56, "magnetic_order": "none"}, "run_times": {"this_property": ["r²SCAN relaxation in a fixed cell for the elastic constants, 5 runs (7 atoms, 108 k-points): from 8 s to 16 s (both of those: 4 steps) on 4 vCPUs (AMD EPYC), summing to 54 s.", "r²SCAN relaxation in a fixed cell for the elastic constants, 4 runs (7 atoms, 108 k-points): from 10 s (5 steps) to 11 s (4 steps) on 16 vCPUs (AMD EPYC), summing to 41 s.", "Together these used 15 vCPU-minutes."]}}